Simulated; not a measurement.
{"formula": "Ni3(PO4)2", "space_group": "P-1", "property": "magnetic ground state among collinear orders", "method": {"name": "r²SCAN+U (U = 2.4 eV on Ni)", "program": "dft", "known_error": "On oxides and halides with a U in our tests, it told rightly whether a magnet has a net moment or is an antiferromagnet in 158 of 184, missed measured ordered moments by 0.3 μB on average, and gave an order to 10 of 11 that really have none. Its competing phases and elements may have used any of our builds. Put on one zero, their energies agreed within 0.13 meV per atom in nine of ten, but about one magnetic run in fifty ended in another state."}, "notes": ["The moments are spins alone, and a site's is that within a sphere whose radius is about 0.4 of its atom's shortest bond.", "A label such as Ni1 counts that element's sites, in the structure's order.", "In our tests on oxides of divalent Mn or Ni, the gap in r²SCAN with a U was mostly too narrow, by up to 1.8 eV."], "caution": "Some of these results are doubtful; see the notes after them.", "structure": {"cell": {"a": 4.839, "b": 5.189, "c": 6.375, "alpha": 74.82, "beta": 87.43, "gamma": 66.96}, "sites": [["Ni", "1a", 0, 0, 0], ["Ni", "2i", 0.3044, 0.2408, 0.3002], ["P", "2i", 0.3551, 0.3723, 0.7772], ["O", "2i", 0.1379, 0.6881, 0.6902], ["O", "2i", 0.2487, 0.2268, -0.0093], ["O", "2i", 0.3274, 0.6365, 0.1786], ["O", "2i", 0.3839, 0.1847, 0.6186]], "relaxed_in": "r²SCAN+U (U = 2.4 eV on Ni)", "starting_structure": "a calculated one from the Open Quantum Materials Database"}, "values": {"magnetic_order": "antiferromagnetic", "kind_of_order_is_decided_in_this_method": true, "net_moment_μB_per_formula_unit": 0.0, "site_moments_μB": {"Ni1": [1.7, -1.7], "Ni2": [1.71, -1.71], "O3": [0.05, -0.05], "O4": [0.05, -0.05]}, "list_of_orders": [{"order": "the ground state's order (spins opposed in none of the Ni2–Ni2 pairs at 3.12 Å, all of the Ni1–Ni2 pairs at 3.22 Å, none at 3.62 Å and none at 3.73 Å)", "energy_meV_per_magnetic_atom": -6.5}, {"order": "spins opposed in none of the Ni2–Ni2 pairs at 3.12 Å, none of the Ni1–Ni2 pairs at 3.22 Å, none at 3.62 Å and all at 3.73 Å", "energy_meV_per_magnetic_atom": -6.0}, {"order": "spins opposed in all of the Ni2–Ni2 pairs at 3.12 Å, none of the Ni1–Ni2 pairs at 3.22 Å, none at 3.62 Å and all at 3.73 Å", "energy_meV_per_magnetic_atom": -4.9}, {"order": "parallel spins", "energy_meV_per_magnetic_atom": 0}]}, "ground_state": {"method": "r²SCAN+U", "program": "dft", "energy_above_hull_meV_per_atom": 52}, "notes_on_the_results": {"notes": ["By their coarse meshes of k-points, the list's energies can be several meV off.", "The crystal lies 52 meV per atom above another structure of this formula, a measured one (COD 9005770) in space group P2_1/c.", "Spins are parallel out to 3.12 Å, and opposed in all of the Ni1–Ni2 pairs at 3.22 Å and in none at 3.62 Å.", "This is the lowest state found from 18 collinear starts. The list's distances and energies, per Ni, are from rougher runs with fewer k-points, on the structure relaxed from parallel spins. With the full k-points, and relaxed only where that promised a gain, this state lies 6.5 meV per Ni below parallel spins. Relaxing this order promised next to no gain, so its structure is the one to which the parallel start relaxed. The list leaves out further states, from −4.5 up.", "The electrons with a U may settle in several states, and this is the lowest that a search found in this cell."]}}